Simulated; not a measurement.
{"formula": "MoP", "space_group": "P-6m2", "property": "core-level binding energy in X-ray photoemission", "of": {"line": "Mo 3d5/2"}, "method": {"name": "HSE06 without the valence electrons' spin–orbit coupling, with a core electron lifted to the Fermi level on one atom in a supercell of 54 atoms, and the valence electrons relaxed (ΔSCF)", "program": "dft", "known_error": "In our tests without moments, this calculation in HSE06 put 15 measured lines of elements past Ti too low by 0.4 to 2.8 eV, so only differences between one element's crystals should be set against measurements."}, "notes": ["The energies are the calculation's own, with no measured line to set their scale. In the supercell, the DFT code's search for a lower state of the electrons was off. Satellites, vibrations and surfaces are left out."], "structure": {"cell": {"a": 3.235, "c": 3.182}, "sites": [["Mo", "1a", 0, 0, 0], ["P", "1d", "1/3", "2/3", 0.5]], "relaxed_in": "r²SCAN", "starting_structure": "a measured one from the Crystallography Open Database"}, "values": {"binding_energy_from_the_fermi_level_eV": 226.83, "counted_from": "the Fermi level"}, "ground_state": {"method": "r²SCAN", "program": "dft", "energy_above_hull_meV_per_atom": 0, "magnetic_order": "none"}, "notes_on_the_results": {"notes": ["The same calculation in plain r²SCAN gives 228.38 eV. Part of that difference is the core's own, and alike in all of the element's crystals."]}, "run_times": {"this_property": ["HSE06 single point (2 atoms, 12×12×12 k-mesh): 36 s on 16 vCPUs (AMD EPYC).", "HSE06 ΔSCF core-level binding energy from a ground state and a spin-polarised core-hole run (54 atoms, 4×4×4 k-mesh): 16 min on 32 vCPUs (AMD EPYC).", "r²SCAN single point (2 atoms, 12×12×12 k-mesh): 6 s on 4 vCPUs (AMD EPYC).", "r²SCAN ΔSCF core-level binding energy from a ground state and a spin-polarised core-hole run (54 atoms, 4×4×4 k-mesh): 1.9 min on 16 vCPUs (AMD EPYC).", "Together these used 9.3 vCPU-hours."]}}